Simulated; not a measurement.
{"material": "amorphous Zr₅₁Mo₄₉", "family": "amorphous metals", "design": {"base": "Zr", "second": "Mo", "second_percent": 49, "third": null, "third_percent": 0, "fourth": null, "fourth_percent": 0}, "nominal_atomic_percent": {"Mo": 49.0, "Zr": 51.0}, "method": "One cell of this glass, which learned potentials quenched from the melt and DFT then relaxed. One cell's values scatter about the glass's. So fast a quench leaves more disorder than a real glass has, and the composition may really crystallise or unmix. VASP then calculated the cells in r²SCAN at one k-point, without spin. A cell counts as relaxed if no force is over 0.15 eV/Å. For the moduli, our DFT code relaxed the atoms of this cell further, to a tolerance of 0.01 eV/Å, in r²SCAN at one k-point, at VASP's volume and with spin treated as in VASP. No atom moved by more than 0.14 Å. Our DFT code then relaxed the atoms again under each of six strains, at ±1%. A cell gives no moduli if an atom then moves by over 0.15 Å. One k-point is coarse for a metal, so a finer mesh could move the moduli either way. The moduli are Voigt's averages, an upper bound. Neighbours are counted within the mean of their solid-angle shells, and their means are over the atoms. The mean bond length averages each kind of bond's median. The formation energy is from the elements' crystals and molecules, whose runs had their own cutoff and k-meshes, with no correction.", "check_against_measurements": {"summary": "Against measurements on amorphous metals, this method's mean error, and its root-mean-square error in a change, were: density 3% high and 9% (31 cases); Young's modulus 9% low and 17% (58 cases, and 2 with no value). Over amorphous materials of all sorts, they were 1% high and 2% for 50 bond lengths, and 1% high and 13% for 53 coordination numbers. No formation energy or thermal conductivity was compared. Magnetisations were compared almost only for alloys rich in Fe, Co and Ni. The spins start parallel, so a dilute alloy can keep a moment here and really be no ferromagnet, as Co₄₅Y₅₅ did, with 0.12 T. Moduli for which DFT relaxed the atoms under strain, as here, weren't compared with measurements. In those that were, a learned potential proposed how the atoms shift, which relaxes them less fully, and so gives stiffer values. So this record's method is probably further below measured moduli, on average, than that comparison shows.", "properties": {"density": {"bar": "missed, with an error in a change of 9%, against a bar of 5.5% and 80% for predicting no change", "least_change_taken_as_resolved": "10%"}, "Young's modulus": {"bar": "unchecked", "least_change_taken_as_resolved": "22%"}}}, "atoms_in_the_cell": {"Mo": 49, "Zr": 51}, "density_g_per_cm3": 7.934, "youngs_modulus_gpa": 76.726, "mean_coordination": 12.74, "mean_bond_length_angstrom": 3.071, "formation_energy_ev_per_atom": 0.162, "bulk_modulus_gpa": 134.605, "shear_modulus_gpa": 27.305, "failures": [], "structure_from_the_learned_potential": {"cubic_cell_side_angstrom": 12.526, "positions_angstrom": {"Mo": [[2.719, 3.933, 6.211], [9.612, 6.486, 11.938], [4.073, 6.045, 0.857], [10.444, 7.21, 6.226], [3.046, 8.676, 4.284], [2.355, 9.152, 6.711], [5.858, 12.48, 7.789], [0.866, 12.036, 1.085], [1.417, 9.506, 2.012], [1.254, 5.047, 8.439], [10.199, 9.562, 6.926], [1.796, 4.853, 1.235], [6.439, 3.758, 3.607], [5.406, 0.283, 0.948], [7.126, 8.643, 10.377], [11.184, 6.296, 3.605], [4.325, 1.946, 7.077], [7.608, 8.353, 6.806], [0.657, 10.948, 7.184], [1.315, 6.805, 2.741], [3.92, 8.311, 1.705], [10.789, 4.641, 5.389], [0.725, 12.286, 10.299], [1.413, 11.152, 3.993], [6.958, 4.48, 0.54], [6.358, 3.55, 8.486], [11.33, 0.042, 11.865], [11.625, 11.591, 5.314], [0.131, 3.388, 6.902], [11.144, 5.34, 8.15], [11.28, 1.868, 5.418], [5.629, 0.818, 3.331], [3.867, 4.531, 8.483], [10.34, 0.651, 1.47], [0.039, 10.084, 12.141], [8.682, 8.299, 2.089], [1.628, 9.761, 9.743], [12.332, 0.862, 3.271], [8.709, 3.496, 4.74], [12.137, 0.67, 7.869], [10.218, 0.463, 9.689], [10.718, 3.019, 2.83], [5.183, 8.214, 5.785], [3.421, 6.809, 6.867], [4.131, 2.511, 4.582], [4.621, 2.121, 9.65], [11.808, 4.924, 1.388], [6.11, 5.962, 2.452], [11.984, 8.214, 10.814]], "Zr": [[5.234, 5.084, 10.93], [7.763, 11.267, 2.388], [5.598, 4.821, 5.984], [5.481, 11.939, 10.567], [4.191, 10.86, 2.507], [2.965, 1.193, 11.767], [1.633, 1.039, 5.729], [8.305, 12.465, 12.036], [9.511, 7.645, 9.232], [7.783, 1.451, 9.367], [9.844, 2.791, 7.624], [7.047, 7.19, 0.119], [1.72, 7.583, 12.403], [4.898, 9.636, 8.185], [8.128, 6.498, 4.561], [8.438, 4.746, 10.244], [2.649, 7.09, 9.496], [0.978, 3.649, 3.784], [4.426, 3.244, 1.647], [2.354, 4.201, 11.103], [9.397, 9.392, 4.424], [6.276, 8.677, 3.348], [0.337, 2.376, 0.651], [9.807, 2.911, 12.299], [11.97, 5.508, 11.05], [6.316, 2.346, 11.747], [1.983, 2.239, 8.712], [5.974, 6.744, 8.525], [9.064, 5.251, 1.964], [11.181, 10.483, 9.394], [7.777, 2.115, 1.965], [6.951, 10.848, 5.68], [2.647, 0.938, 2.644], [6.909, 1.742, 5.948], [12.492, 8.873, 4.737], [7.929, 10.65, 8.942], [9.461, 9.549, 12.059], [9.357, 0.508, 4.087], [0.902, 6.168, 5.664], [11.38, 7.788, 1.311], [2.984, 10.688, 12.092], [8.402, 5.299, 7.244], [6.285, 10.051, 0.31], [0.037, 7.936, 8.015], [3.656, 5.774, 3.894], [11.935, 2.758, 9.969], [4.581, 8.339, 11.159], [11.153, 10.713, 2.315], [4.039, 11.58, 5.575], [2.959, 12.023, 8.658], [9.429, 12.303, 7.037]]}}, "structure_relaxed_by_dft": {"cubic_cell_side_angstrom": 12.51, "positions_angstrom": {"Mo": [[2.707, 3.997, 6.247], [9.729, 6.424, 12.021], [4.194, 5.875, 0.684], [10.466, 7.371, 6.264], [3.038, 8.698, 4.271], [2.331, 9.196, 6.682], [5.816, 12.386, 7.768], [0.886, 12.018, 1.103], [1.421, 9.439, 1.997], [1.288, 5.091, 8.527], [10.224, 9.736, 6.943], [1.732, 5.01, 1.296], [6.373, 3.702, 3.609], [5.289, 0.278, 0.932], [7.233, 8.583, 10.352], [11.085, 6.571, 3.705], [4.31, 1.943, 7.036], [7.631, 8.321, 6.813], [0.703, 11.057, 7.115], [1.286, 6.858, 2.846], [3.922, 8.137, 1.562], [10.679, 4.697, 5.201], [0.737, 12.266, 10.325], [1.473, 11.156, 3.981], [7.129, 4.397, 0.526], [6.565, 3.563, 8.241], [11.287, 0.098, 11.806], [11.582, 11.649, 5.302], [0.08, 3.498, 6.892], [11.237, 5.444, 8.146], [11.225, 1.909, 5.433], [5.615, 0.688, 3.317], [3.93, 4.509, 8.48], [10.255, 0.591, 1.407], [0.046, 10.073, 12.197], [8.653, 8.205, 2.135], [1.626, 9.641, 9.828], [12.306, 0.867, 3.289], [8.502, 3.46, 4.965], [12.07, 0.764, 7.837], [10.176, 0.594, 9.629], [10.632, 2.873, 2.89], [5.174, 8.212, 5.721], [3.459, 6.803, 6.841], [4.105, 2.487, 4.574], [4.609, 2.097, 9.574], [11.758, 4.829, 1.649], [6.126, 5.887, 2.363], [11.965, 8.103, 10.834]], "Zr": [[5.412, 5.035, 10.749], [7.736, 11.159, 2.316], [5.64, 4.808, 5.985], [5.347, 11.886, 10.472], [4.123, 10.803, 2.404], [2.841, 1.096, 11.726], [1.614, 1.11, 5.718], [8.222, 12.443, 11.915], [9.631, 7.703, 9.246], [7.599, 1.456, 9.366], [9.762, 2.898, 7.624], [7.124, 7.12, 0.077], [1.734, 7.536, 12.383], [4.868, 9.624, 8.102], [8.062, 6.518, 4.532], [8.573, 4.719, 10.204], [2.73, 7.088, 9.489], [0.996, 3.681, 3.852], [4.297, 3.237, 1.678], [2.516, 4.206, 11.22], [9.368, 9.389, 4.428], [6.167, 8.609, 3.251], [0.332, 2.423, 0.695], [9.783, 2.892, 12.316], [11.999, 5.354, 11.227], [6.081, 2.326, 11.807], [2.004, 2.244, 8.715], [5.963, 6.776, 8.43], [9.054, 5.166, 2.128], [11.203, 10.563, 9.453], [7.692, 2.019, 1.979], [6.951, 10.746, 5.619], [2.617, 0.94, 2.67], [6.837, 1.48, 5.803], [12.495, 8.963, 4.772], [7.895, 10.637, 8.885], [9.451, 9.548, 12.159], [9.313, 0.424, 4.056], [0.904, 6.217, 5.681], [11.394, 7.766, 1.304], [2.962, 10.543, 12.022], [8.525, 5.503, 7.266], [6.279, 10.029, 0.189], [0.125, 8.082, 8.028], [3.683, 5.791, 3.871], [11.999, 2.754, 9.987], [4.659, 8.237, 11.094], [11.175, 10.693, 2.376], [4.035, 11.618, 5.493], [2.898, 11.941, 8.592], [9.315, 12.396, 7.087]]}}, "run_times": ["tight r²SCAN relaxation in our DFT code, 6 runs (100 atoms): 36 to 220 s each on 16 vCPUs (AMD EPYC, Intel Xeon).", "r²SCAN relaxations in our DFT code at a strain of each sign, 21 runs (100 atoms): 84 to 334 s each on 16 vCPUs (AMD EPYC, Intel Xeon)."]}